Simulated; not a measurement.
{"formula": "RbTlAu2I4", "space_group": "I222", "property": "relaxed structure and formation energy", "method": {"name": "r²SCAN+rVV10", "program": "our DFT code"}, "notes": ["A learned potential took the relaxation's first steps, and DFT finished it. No distortion of lower symmetry was looked for, except any that an order of spins or orbitals brings, so the crystal may be unstable against one.", "The values with spin–orbit coupling rest on a further run, with no atom moved. All the others leave it out. In our tests on six compounds, our DFT code and VASP differed by 0.01 eV per atom on average in the coupling's effect on the formation energy.", "The hull is built from a list of measured and predicted phases of these elements, in the same method. Most of those were relaxed by a learned potential and then loosely by DFT, which in a few left the potential's cell as it was.", "In our tests the cohesive energies of 22 transition metals missed by 0.4 eV per atom on average, and a compound carries its elements' errors in proportion.", "Without spin–orbit coupling, which lowers free atoms of Tl, Pb, Bi and Po, the cohesive energy is too high.", "The formation energy is relative to bcc Rb, hcp Tl, fcc Au and solid I₂.", "Our list of phases has no other structure of this formula, so none was compared.", "In our tests on compounds of Rh, Ir, Pd, Pt or Au with oxygen or a halogen, the gap in r²SCAN+rVV10 was typically 30 to 50% narrower than HSE06's, which may itself be too wide.", "With spin–orbit coupling a gap in r²SCAN+rVV10 is usually too narrow, so it needn't be nearer the real one than the gap without."], "structure": {"cell": {"a": 8.374, "b": 8.588, "c": 8.462}, "sites": [["Rb", "2a", 0, 0, 0], ["Tl", "2c", 0, 0, 0.5], ["Au", "4j", 0, 0.5, 0.1749], ["I", "8k", 0.2189, 0.2915, 0.7804]], "relaxed_in": "r²SCAN+rVV10", "before_relaxation": {"source": "a calculated one from the Alexandria database", "space_group": "I222", "cell": {"a": 8.474, "b": 8.853, "c": 9.133}, "sites": [["Rb", "2a", 0, 0, 0], ["Tl", "2c", 0, 0, 0.5], ["Au", "4j", 0, 0.5, 0.1679], ["I", "8k", 0.221, 0.2978, 0.7949]]}}, "values": {"formation_energy_eV_per_atom": -0.61, "energy_above_hull_meV_per_atom": 44, "cohesive_energy_eV_per_atom": 2.69, "band_gap_eV": 2.55, "gap_is_direct": false, "least_direct_gap_eV": 2.85, "density_g_per_cm3": 6.5, "volume_Å3_per_atom": 38.04, "magnetic_order": "none", "formation_energy_with_spin_orbit_eV_per_atom": -0.564, "band_gap_with_spin_orbit_eV": 2.22, "least_direct_gap_with_spin_orbit_eV": 2.25, "dimensions_of_bonding": 3, "is_polar": false, "nearest_neighbours_Å": {"Au–I": 2.59, "Tl–I": 3.49, "Rb–I": 3.62}, "neighbours": {"Rb": "8 I (4 at 3.62 and 4 at 3.79 Å)", "Tl": "8 I (4 at 3.49 and 4 at 3.91 Å)", "Au": "4 I (2 at 2.59 and 2 at 3.55 Å, the nearest two 163° apart) and 1 Au at 2.96 Å [AuI₄, all to one side, with angles of 87, 89, 151 and 163°; 2 more I at 4.21 Å]", "I": "2 Au at 2.59 and 3.55 Å, 2 Tl at 3.49 and 3.91 Å and 2 Rb at 3.62 and 3.79 Å"}, "lowest_mixture_of_other_formulas": [{"formula": "RbAuI3", "space_group": "P2_1/c", "share_of_atoms": 0.625, "formation_energy_eV_per_atom": -0.756, "structure_is_by_analogy": true}, {"formula": "TlI", "space_group": "Cmcm", "share_of_atoms": 0.25, "formation_energy_eV_per_atom": -0.724, "structure_is_from": "the Materials Project"}, {"formula": "Au", "share_of_atoms": 0.125}], "energy_above_that_mixture_meV_per_atom": 44}, "notes_on_the_results": {"notes": ["Through its 8 I, Tl shares edges with 8 Au, and corners with 8 Tl. Through its 4 I, Au shares edges with 4 Tl, and corners with 4 Au (Au–I–Au 173°). That count leaves out Rb.", "The RbAuI₃ in the mixture lies 3 meV per atom below a measured form, which is in space group C2/m (COD 2206809).", "No moments survive from a start with parallel spins.", "The band gap is indirect, from the zone-boundary point k = (0, 1, 0) to a point near k = (0, 0.4, 0). The least direct gap lies at a point near k = (0.01, 0.48, 0). Here k is in the reciprocal axes of the conventional cell."], "on_the_method": {"known_error": "On compounds with a large volume per atom in our tests, it missed measured formation enthalpies by 0.06 eV per atom and volumes by 1.7% on average. Its competing phases and elements may have used any of our builds. Put on one zero, their energies agreed within 0.13 meV per atom in nine of ten, but about one magnetic run in fifty ended in another state."}}, "run_times": {"relaxation_and_ground_state": ["The learned potential PET-MAD, first guess at the structure, which DFT may not use (8 atoms): 14 s on 4 vCPUs (AMD EPYC).", "Our DFT code, r²SCAN+rVV10 single point, 2 runs (8 atoms, 3×3×3 k-mesh): 10 s and 17 s (spin-polarised) on 4 vCPUs (Intel Xeon).", "Our DFT code, r²SCAN+rVV10 relaxation (8 atoms, 3×3×3 k-mesh, 8 steps): 29 s on 4 vCPUs (Intel Xeon).", "Our DFT code, r²SCAN+rVV10 relaxation (8 atoms, 5×5×5 k-mesh, 5 steps): 24 s on 16 vCPUs (Intel Xeon).", "Our DFT code, r²SCAN+rVV10 single point with band energies, 3 runs (8 atoms, 3×3×3 k-mesh): from 17 s (bands at 15 k-points) to 28 s (bands at 43 k-points) on 4 vCPUs (Intel Xeon), summing to 72 s.", "Our DFT code, r²SCAN+rVV10+SOC single point with band energies, 2 runs (8 atoms, 3×3×3 k-mesh): 9 s (bands at 14 k-points) and 13 s (with a search for the band edges over many further k-points) on 16 vCPUs.", "Together these used 22 vCPU-minutes."]}}